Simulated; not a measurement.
{"material": "amorphous Sn₀.₆Si₀.₄O₂ on GaN", "family": "amorphous insulators on GaN and silicon carbide", "design": {"channel": "GaN", "host": "Sn", "guest": "Si", "share": 0.4, "nitrogen": 0}, "what": "one cell of amorphous Sn₀.₆Si₀.₄O₂", "formula": "Sn22O74Si15", "method": "Quenched from the melt with the learned potential PET-MAD, which also gave the vibrations, and relaxed with its cell in r²SCAN (our DFT code). The gap with vibrations is from one snapshot, so its difference from the gap at rest is noisy. A gap is at Γ. It passes over one filled level for every 20 anions, and up to as many empty ones that are spread over fewer than ten atoms. The optical permittivity is from r²SCAN in VASP.", "check_against_measurements": {"summary": "Barriers for holes were compared with 18 photoemission values from three groups, mostly of simple oxides on GaN. A change of insulator within one group's values was 0.63 eV off, against 1.03 eV for predicting no change, but among the metal oxides alone it was hardly better than predicting no change. Barriers for electrons failed the same check (1.6 eV off, no better than no change), and oxynitrides, the interface's own dipole and the other properties are unchecked.", "properties": {"barrier for holes": {"bar": "missed, with an error in a change of 0.63 eV, where 0.5 was allowed and predicting no change gives 1.03", "least_change_taken_as_resolved": "0.65 eV"}}, "failed": {"barrier for electrons": "an error in a change of 1.63 eV, against a bar of 0.50 and 1.60 for predicting no change"}}, "known_limit": "Against 12 measured cases on GaN and SiC, ten of this method's conduction edges were within about 0.8 eV, as often high as low. MgO's was about 3 eV too low, and that of an oxide of Al and Ti 1.5 eV too high. So a change in the barrier for electrons between insulators was no better than predicting none.", "caveats": ["By our own rule, a cell is partly crystallised if its cations' strongest Bragg peak is over half a perfect crystal's. Glassy ones have 0.15 to 0.4 of it, and some lie between.", "The hybrid's gaps of these glasses can miss those of real films by about 2 eV either way. Silica's is 9.9 eV against a measured 8.9 (Afanas'ev and Stesmans, 2000), and MgO's barriers on GaN are 2.3 eV for holes and 0.1 for electrons, against a measured 1.2 and 2.8 (Supardan and colleagues, 2019)."], "quench_ps": 15.0, "partly_crystallised": false, "density_g_cm3": 4.442, "optical_permittivity_zz": 3.042, "gap_ev": {"r2scan": 2.312, "hse06": 3.41, "dielectric_dependent_pbe0": 4.933, "dielectric_dependent_pbe0_with_vibrations": 4.674}, "cations": {"Si": {"anions_around": 4.0, "median_bond_angstrom": 1.618}, "Sn": {"anions_around": 5.182, "median_bond_angstrom": 2.035}}, "largest_force_left_ev_angstrom": 0.059, "structure_from_learned_potential": {"lattice_angstrom": [[11.621, 0.0, 0.0], [0.0, 11.621, 0.0], [0.0, 0.0, 11.621]], "sites_fractional": [["Sn", 0.6314, 0.7204, 0.6599], ["O", 0.7679, 0.8928, 0.1923], ["O", 0.7022, 0.8652, 0.9584], ["Sn", 0.0327, 0.8555, 0.0938], ["Si", 0.224, 0.3082, 0.6183], ["Sn", 0.4604, 0.3843, 0.9975], ["O", 0.748, 0.4635, 0.4374], ["Sn", 0.0139, 0.1265, 0.2381], ["Si", 0.5467, 0.5977, 0.1976], ["O", 0.1519, 0.2125, 0.6897], ["Si", 0.7115, 0.4461, 0.3051], ["O", 0.738, 0.6397, 0.9698], ["O", 0.6976, 0.2049, 0.7182], ["Si", 0.8377, 0.3201, 0.1139], ["Sn", 0.6816, 0.26, 0.8772], ["Si", 0.6336, 0.1942, 0.5967], ["O", 0.5845, 0.9393, 0.385], ["O", 0.0269, 0.729, 0.2236], ["Sn", 0.003, 0.8293, 0.369], ["O", 0.7697, 0.1143, 0.9301], ["O", 0.1759, 0.6079, 0.9307], ["O", 0.7894, 0.6943, 0.7562], ["O", 0.3017, 0.4362, 0.9858], ["Sn", 0.4885, 0.9646, 0.6811], ["O", 0.5222, 0.515, 0.0894], ["O", 0.8998, 0.1992, 0.1372], ["Si", 0.3512, 0.7, 0.6261], ["O", 0.9125, 0.9693, 0.0209], ["O", 0.0152, 0.6679, 0.4327], ["O", 0.5346, 0.0961, 0.5894], ["O", 0.6756, 0.5226, 0.6565], ["O", 0.099, 0.6049, 0.6433], ["O", 0.8885, 0.0927, 0.3687], ["O", 0.4352, 0.8089, 0.9493], ["Sn", 0.5863, 0.7362, 0.9684], ["Sn", 0.4313, 0.0045, 0.3452], ["O", 0.8066, 0.3905, 0.8336], ["O", 0.54, 0.0069, 0.8395], ["O", 0.3044, 0.6311, 0.1184], ["O", 0.673, 0.5682, 0.2496], ["Si", 0.8711, 0.1529, 0.4966], ["O", 0.2048, 0.8772, 0.084], ["O", 0.8466, 0.8807, 0.4388], ["O", 0.7304, 0.1559, 0.4993], ["Sn", 0.2701, 0.0419, 0.1255], ["Sn", 0.7084, 0.5368, 0.8283], ["O", 0.7015, 0.6782, 0.5108], ["O", 0.1408, 0.9824, 0.5728], ["O", 0.5677, 0.0643, 0.0586], ["O", 0.4597, 0.6114, 0.3042], ["Si", 0.9426, 0.3682, 0.8845], ["O", 0.8881, 0.5602, 0.5826], ["O", 0.4425, 0.2744, 0.1247], ["Si", 0.0442, 0.3319, 0.4278], ["O", 0.9069, 0.0661, 0.6008], ["O", 0.3596, 0.9505, 0.4898], ["Sn", 0.8466, 0.9067, 0.6207], ["O", 0.3987, 0.9211, 0.1909], ["O", 0.0299, 0.4539, 0.8277], ["O", 0.5909, 0.4153, 0.8822], ["O", 0.9644, 0.234, 0.8585], ["O", 0.2384, 0.6135, 0.3602], ["O", 0.319, 0.635, 0.7404], ["Si", 0.2255, 0.5424, 0.0418], ["O", 0.501, 0.1668, 0.344], ["O", 0.9641, 0.7851, 0.6083], ["O", 0.6045, 0.3561, 0.3017], ["O", 0.9323, 0.2765, 0.4966], ["O", 0.5411, 0.7268, 0.1374], ["Sn", 0.9362, 0.0699, 0.8795], ["Sn", 0.8422, 0.7824, 0.8942], ["Sn", 0.7402, 0.9793, 0.3354], ["Sn", 0.3588, 0.7854, 0.0968], ["O", 0.708, 0.1083, 0.2192], ["O", 0.2637, 0.4066, 0.7071], ["Si", 0.2294, 0.8981, 0.5075], ["Sn", 0.7351, 0.0044, 0.0665], ["O", 0.914, 0.3903, 0.0216], ["Si", 0.756, 0.5519, 0.5428], ["O", 0.3657, 0.4282, 0.3907], ["Si", 0.4854, 0.0816, 0.943], ["O", 0.5727, 0.6549, 0.8127], ["O", 0.0111, 0.4468, 0.3579], ["O", 0.333, 0.9837, 0.7382], ["Si", 0.9929, 0.6517, 0.574], ["O", 0.8724, 0.9257, 0.7922], ["O", 0.3524, 0.0696, 0.9799], ["Sn", 0.1781, 0.5362, 0.7762], ["O", 0.1302, 0.5006, 0.1359], ["O", 0.4689, 0.7887, 0.6467], ["O", 0.3978, 0.6177, 0.5216], ["O", 0.1666, 0.8689, 0.3871], ["O", 0.704, 0.2944, 0.0628], ["O", 0.1149, 0.103, 0.1029], ["O", 0.1395, 0.3651, 0.522], ["Sn", 0.5841, 0.2209, 0.1936], ["O", 0.0021, 0.9497, 0.2396], ["O", 0.2926, 0.0898, 0.2856], ["O", 0.5752, 0.3127, 0.5546], ["Sn", 0.1849, 0.0534, 0.7191], ["Sn", 0.0934, 0.574, 0.2855], ["Si", 0.3631, 0.5667, 0.3948], ["O", 0.5106, 0.2191, 0.9067], ["O", 0.8165, 0.3926, 0.2306], ["O", 0.25, 0.7828, 0.582], ["O", 0.6724, 0.8896, 0.648], ["O", 0.3293, 0.2423, 0.5534], ["O", 0.0906, 0.2333, 0.3407], ["O", 0.0915, 0.0116, 0.8506], ["O", 0.983, 0.7469, 0.9746], ["Sn", 0.4482, 0.2964, 0.4464]]}, "structure_after_r2scan": {"lattice_angstrom": [[11.693, 0.042, 0.25], [0.042, 11.671, -0.09], [0.25, -0.09, 11.557]], "sites_fractional": [["Sn", 0.6276, 0.7177, 0.6629], ["O", 0.7625, 0.8879, 0.1919], ["O", 0.6966, 0.8582, 0.9606], ["Sn", 0.0287, 0.8519, 0.0899], ["Si", 0.2293, 0.3017, 0.6243], ["Sn", 0.4705, 0.395, 0.0007], ["O", 0.7585, 0.4741, 0.4268], ["Sn", 0.0059, 0.1251, 0.238], ["Si", 0.5468, 0.6095, 0.1973], ["O", 0.189, 0.2164, 0.7276], ["Si", 0.7187, 0.4536, 0.2972], ["O", 0.7417, 0.634, 0.9654], ["O", 0.694, 0.2057, 0.7177], ["Si", 0.8481, 0.327, 0.1049], ["Sn", 0.6898, 0.2595, 0.8784], ["Si", 0.6257, 0.1925, 0.6013], ["O", 0.5778, 0.9428, 0.3796], ["O", 0.0322, 0.7262, 0.2199], ["Sn", 0.9983, 0.8272, 0.367], ["O", 0.7669, 0.109, 0.93], ["O", 0.1665, 0.591, 0.9296], ["O", 0.7889, 0.6956, 0.7513], ["O", 0.3115, 0.437, 0.9857], ["Sn", 0.4955, 0.962, 0.6957], ["O", 0.5267, 0.5447, 0.0716], ["O", 0.9045, 0.2078, 0.1377], ["Si", 0.3475, 0.7093, 0.6249], ["O", 0.9085, 0.9682, 0.0225], ["O", 0.0124, 0.6647, 0.4267], ["O", 0.5278, 0.0953, 0.6025], ["O", 0.6784, 0.5194, 0.6516], ["O", 0.0968, 0.6109, 0.6408], ["O", 0.8803, 0.0907, 0.367], ["O", 0.4381, 0.7987, 0.9502], ["Sn", 0.5854, 0.723, 0.9767], ["Sn", 0.4289, 0.0112, 0.34], ["O", 0.8122, 0.3895, 0.8239], ["O", 0.5434, 0.01, 0.8509], ["O", 0.2905, 0.6334, 0.116], ["O", 0.6686, 0.5711, 0.2451], ["Si", 0.8609, 0.1499, 0.4973], ["O", 0.1996, 0.8779, 0.0756], ["O", 0.8393, 0.8794, 0.4371], ["O", 0.721, 0.1485, 0.5001], ["Sn", 0.2648, 0.0406, 0.129], ["Sn", 0.7137, 0.5345, 0.8211], ["O", 0.7047, 0.6806, 0.5127], ["O", 0.1437, 0.9944, 0.5868], ["O", 0.5643, 0.0698, 0.0702], ["O", 0.4517, 0.6066, 0.2992], ["Si", 0.9469, 0.3606, 0.8654], ["O", 0.8896, 0.5615, 0.5822], ["O", 0.4599, 0.3014, 0.1378], ["Si", 0.041, 0.3202, 0.4378], ["O", 0.8972, 0.0633, 0.5986], ["O", 0.3507, 0.9554, 0.4796], ["Sn", 0.8415, 0.9047, 0.6202], ["O", 0.3812, 0.9161, 0.1953], ["O", 0.0381, 0.4384, 0.8028], ["O", 0.599, 0.4154, 0.8802], ["O", 0.9543, 0.2245, 0.8388], ["O", 0.2343, 0.6074, 0.3649], ["O", 0.3108, 0.6456, 0.74], ["Si", 0.2233, 0.5364, 0.04], ["O", 0.5074, 0.17, 0.3434], ["O", 0.9636, 0.7884, 0.5966], ["O", 0.6219, 0.3554, 0.3029], ["O", 0.9183, 0.274, 0.4984], ["O", 0.542, 0.7405, 0.1483], ["Sn", 0.9333, 0.0634, 0.8779], ["Sn", 0.839, 0.7786, 0.8928], ["Sn", 0.736, 0.9792, 0.3352], ["Sn", 0.3491, 0.7847, 0.094], ["O", 0.7142, 0.1071, 0.2154], ["O", 0.2726, 0.4169, 0.6867], ["Si", 0.2234, 0.9065, 0.5097], ["Sn", 0.7304, 0.998, 0.0667], ["O", 0.9261, 0.3859, 0.0047], ["Si", 0.7609, 0.5547, 0.5389], ["O", 0.3669, 0.428, 0.3983], ["Si", 0.4879, 0.0894, 0.9535], ["O", 0.5738, 0.6493, 0.8148], ["O", 0.0238, 0.4383, 0.3707], ["O", 0.3364, 0.9685, 0.7481], ["Si", 0.9929, 0.6524, 0.5703], ["O", 0.8724, 0.921, 0.7907], ["O", 0.354, 0.0792, 0.9872], ["Sn", 0.1785, 0.5369, 0.7664], ["O", 0.1316, 0.4899, 0.139], ["O", 0.4685, 0.7889, 0.6474], ["O", 0.3947, 0.6242, 0.5195], ["O", 0.1533, 0.878, 0.3951], ["O", 0.7153, 0.2997, 0.0587], ["O", 0.1138, 0.1034, 0.105], ["O", 0.1253, 0.335, 0.5423], ["Sn", 0.5938, 0.2238, 0.1929], ["O", 0.9973, 0.9467, 0.2376], ["O", 0.3042, 0.1074, 0.2775], ["O", 0.5705, 0.3113, 0.5596], ["Sn", 0.1966, 0.0524, 0.7343], ["Sn", 0.0942, 0.568, 0.2884], ["Si", 0.359, 0.5656, 0.3976], ["O", 0.5185, 0.2238, 0.9182], ["O", 0.8277, 0.4128, 0.2151], ["O", 0.2487, 0.7916, 0.5811], ["O", 0.6682, 0.8873, 0.6568], ["O", 0.3281, 0.2345, 0.546], ["O", 0.0849, 0.2189, 0.3486], ["O", 0.0904, 0.0074, 0.8582], ["O", 0.9786, 0.7457, 0.9697], ["Sn", 0.4509, 0.2979, 0.4482]]}, "run_times": ["r²SCAN and HSE06 on the channel's crystal in our DFT code (4 atoms): 11 s on 16 vCPUs (Intel Xeon).", "melt, quench and vibrations of the glass with PET-MAD, 6 runs (111 atoms): 2,092 to 2,720 s each on 4 vCPUs (AMD EPYC).", "r²SCAN relaxation of the glass in our DFT code, 6 runs (111 atoms): 182 to 500 s each on 16 vCPUs (AMD EPYC, Intel Xeon).", "levels of the glass in our DFT code, once with HSE06 and twice with dielectric-dependent PBE0, 6 runs (111 atoms): 338 to 710 s each on 16 vCPUs (AMD EPYC, Intel Xeon).", "melt and quench of the insulator on the channel with PET-MAD, 10 runs (297 atoms): 666 to 2,923 s each on 16 vCPUs (AMD EPYC, Intel Xeon).", "r²SCAN relaxation of the stack in our DFT code, 10 runs (387 atoms): 395 to 970 s each on 16 vCPUs (AMD EPYC, Intel Xeon)."]}